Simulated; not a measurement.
{"formula": "Ag2MgSiS4", "space_group": "I-4", "property": "Seebeck coefficient against doping and temperature", "of": {"carriers": "electrons"}, "method": {"name": "Boltzmann equation at a constant relaxation time, on HSE06's bands with spin–orbit coupling, as our own script fitted them to its levels and r²SCAN's", "program": "The DFT code and BoltzTraP2 26.3.1"}, "notes": ["BoltzTraP2 interpolated the bands from 207 k-points that symmetry leaves distinct, and misses further points near the edges by about 2 meV.", "Each mass is that of one parabolic band with as many electrons and the same conductivity or Seebeck coefficient.", "The values without an axis are for grains of all orientations side by side.", "While one sign of carrier conducts, the coefficient depends on how the relaxation time changes with energy, and not on its length. The second set of values has scattering in proportion to the density of states, which in doped crystals missed measurements by more, nearly always falling short, and sometimes had the wrong sign.", "The highest power factor is sought among the dopings of 10¹⁷ to 10²¹ per cm³ that give the coefficient the carriers' own sign, and leave the Fermi level within 0.5 eV of the gap.", "Doping only moves the Fermi level in the static crystal's bands, which is crude at 10²¹ per cm³. Phonon drag and polarons are left out, and whether the crystal can be so doped or so heated isn't calculated.", "The remaining notes are on the crystal's structure and ground state.", "r²SCAN puts Cu's and Ag's filled d levels too high, so such a compound's gap is typically 0.6 to 1.1 eV too narrow, and can close."], "caution": "Some of these results are doubtful; see the notes after them.", "values": {"net_doping_per_cm3": [1e+18, 1e+19, 1e+20, 1e+21], "seebeck_coefficient_microvolt_per_K": {"300 K": [-317, -139, -37, null], "600 K": [-407, -217, -73, null], "900 K": [-462, -268, -105, null]}, "seebeck_coefficient_with_scattering_by_density_of_states_microvolt_per_K": {"300 K": [-268, -100, -18, null], "600 K": [-356, -169, -38, null], "900 K": [-407, -215, -59, null]}, "seebeck_coefficient_by_axis_microvolt_per_K": {"a": {"300 K": [-317, -139, -37, null], "600 K": [-407, -217, -72, null], "900 K": [-462, -268, -105, null]}, "c": {"300 K": [-317, -139, -37, null], "600 K": [-407, -217, -73, null], "900 K": [-462, -268, -106, null]}}, "conductivity_over_relaxation_time_1e18_per_ohm_m_s": {"300 K": [0.11, 1.1, 9.2, null], "600 K": [0.1, 1.0, 9.0, null], "900 K": [0.098, 0.97, 8.7, null]}, "conductivity_over_relaxation_time_by_axis_1e18_per_ohm_m_s": {"a": {"300 K": [0.11, 1.1, 9.3, null], "600 K": [0.11, 1.0, 9.1, null], "900 K": [0.1, 0.99, 8.8, null]}, "c": {"300 K": [0.1, 1.0, 8.8, null], "600 K": [0.1, 0.98, 8.7, null], "900 K": [0.095, 0.94, 8.4, null]}}, "fermi_level_above_the_conduction_band_bottom_eV": {"300 K": [-0.03, 0.06, 0.28, null], "600 K": [-0.11, 0.02, 0.27, null], "900 K": [-0.22, -0.03, 0.26, null]}, "conductivity_mass_in_electron_masses": {"300 K": [0.26, 0.27, 0.31, null], "600 K": [0.27, 0.28, 0.31, null], "900 K": [0.29, 0.29, 0.32, null]}, "seebeck_mass_in_electron_masses": {"300 K": [0.25, 0.25, 0.27, null], "600 K": [0.26, 0.26, 0.27, null], "900 K": [0.26, 0.26, 0.27, null]}, "highest_power_factor_over_relaxation_time_1e10_W_per_m_K2_s": {"300 K": 2.0, "600 K": 5.6, "900 K": 9.9}, "doping_at_that_power_factor_per_cm3": {"300 K": 1e+19, "600 K": 3e+19, "900 K": 6e+19}, "seebeck_coefficient_at_that_power_factor_microvolt_per_K": {"300 K": -134, "600 K": -134, "900 K": -137}, "gap_of_these_bands_eV": 2.92}, "structure": {"cell": {"a": 5.714, "c": 10.617}, "sites": [["Ag", "2a", 0, 0, 0], ["Ag", "2c", 0, 0.5, 0.25], ["Mg", "2b", 0, 0, 0.5], ["Si", "2d", 0, 0.5, 0.75], ["S", "8g", 0.2088, 0.276, 0.6348]], "relaxed_in": "r²SCAN", "starting_structure": "a calculated one from the Alexandria database"}, "ground_state": {"method": "r²SCAN", "program": "dft", "energy_above_hull_meV_per_atom": 6, "magnetic_order": "none"}, "notes_on_the_results": {"notes": ["The bands are r²SCAN's, corrected by a fit to HSE06's own levels at 52 k-points. Near the edges the fit misses a point that is left out of it by about 1 meV, on average.", "The bands have a gap of 2.92 eV, against a gap of 2.25 eV in r²SCAN with spin–orbit coupling.", "Within 0.3 eV of their bottom, the conduction bands have minima at Γ (one valley).", "A null Seebeck coefficient at one doping is where the Fermi level would lie over 0.5 eV beyond the gap, which wasn't calculated."], "on_the_method": {"known_error": "In our only tests with gaps over 1 eV in r²SCAN, on three oxides and TiCoSb, whose gaps reach 2.2 eV, it fell short of all 14 measured coefficients, typically by a third."}}, "run_times": {"this_property": ["r²SCAN+SOC single point with band energies, 3 runs (8 atoms, 4×4×4 k-mesh): from 13 s (bands at 39 k-points) to 35 s (bands at 178 k-points) on 16 vCPUs (AMD EPYC), summing to 61 s.", "r²SCAN+SOC single point with band energies, 2 runs (8 atoms, 4×4×4 k-mesh, bands at 6 k-points): 15 to 19 s each on 4 vCPUs (AMD EPYC).", "Gaussian-process model of a hybrid's correction to the bands, 3 runs: 1 to 2 s each on 4 vCPUs (AMD EPYC), summing to 4 s.", "HSE06+SOC single point with band energies, 2 runs (8 atoms, 3×3×3 k-mesh, light settings): 2.3 min (bands at 20 k-points) and 2.6 min (bands at 26 k-points) on 16 vCPUs (AMD EPYC).", "BoltzTraP2, band interpolation and Boltzmann transport (8 atoms, 12 bands, 207 irreducible k-points): 5 s on 4 vCPUs (AMD EPYC).", "BoltzTraP2, band interpolation and search for valleys (8 atoms, 12 bands, 207 irreducible k-points): 2 s on 4 vCPUs (AMD EPYC).", "Together these used 97 vCPU-minutes."]}}